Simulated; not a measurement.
{"formula": "VMn5Si2", "space_group": "R-3m", "property": "optical response and colour of a metal", "method": {"name": "r²SCAN", "program": "dft", "known_error": "In our tests on 21 metals, its reflectance near 633 nm missed the measured one by 4 percentage points in the median, but by 19 to 28 in copper, TiN and AuAl₂, and in an earlier test by 38 in VN."}, "notes": ["The spectrum is that of independent particles, without local fields or spin–orbit coupling. The free electrons' damping isn't calculated, but taken as 0.1 eV. The transitions between bands are smeared by 0.1 eV, and their lifetimes, which would smooth peaks and dips, are left out.", "A reflectance is a flat surface's at normal incidence, and the colour is that of its mirror reflection in daylight. They and ε are means over polarisations. The film is free-standing and has that mean ε, and the sunlight is AM1.5G. The sphere is far smaller than the wavelength, and a value for a range is a mean over photon energy.", "These are the figures of the magnetic order that is given, and can change much with that order. The plasma energy and colour can be far off if the moments are false.", "The lowest plasmon is taken as the first energy at which ε₁ rises through zero with an ε₂ under 2, or under 5 if that zero is sharp. The strongest peak of energy loss can lie far higher. Over 8 eV ε₁ often grazes zero, so the plasmon can be many eV wide, and another zero could have counted. Its energy hasn't been tested against measurement.", "The remaining notes are on the crystal's structure and ground state.", "r²SCAN can give a metal moments that are too large, or that the real one lacks, and can choose the wrong order.", "r²SCAN's large moments on Mn made several metals' volumes over 5% too large in our tests."], "structure": {"cell": {"a": 3.983, "c": 19.523}, "sites": [["V", "3a", 0, 0, 0], ["Mn", "3b", 0, 0, 0.5], ["Mn", "6c", 0, 0, 0.126], ["Mn", "6c", 0, 0, 0.376], ["Si", "6c", 0, 0, 0.2517]], "relaxed_in": "r²SCAN", "starting_structure": "a guess, made by putting other elements into another crystal's structure, and relaxing or resizing it with learned potentials"}, "values": {"unscreened_plasma_energy_of_free_electrons_eV": 2.5, "least_unscreened_plasma_energy_over_polarisations_eV": 2.38, "polarisation_of_plasmon_and_onset": "none, as they are those of the mean ε", "lowest_plasmon_eV": 22.07, "interband_onset_eV": null, "reflectance_percent": {"450 nm": 58, "550 nm": 53, "633 nm": 52, "650 nm": 52}, "permittivity_at_633_nm": {"ε1": 20, "ε2": 23}, "interband_ε2": {"0.5 eV": 39, "0.75 eV": 23, "1 eV": 18, "1.25 eV": 19, "1.5 eV": 22, "2 eV": 23, "3 eV": 32, "5 eV": 8.8}, "colour_CIELAB": {"L*": 78, "a*": 0, "b*": -5, "C*": 5}, "sunlight_absorbed_by_an_opaque_piece_percent": 47, "daylight_through_a_10_nm_film_percent": 15, "width_of_hyperbolic_range_eV": 0.0, "absorption_of_a_small_sphere_in_water_um2_per_um3": {"400 to 700 nm": 6.3, "700 to 1350 nm": 2.9}, "mean_interband_ε2_from_800_to_2500_nm": 22}, "ground_state": {"method": "r²SCAN", "program": "dft", "energy_above_hull_meV_per_atom": 27, "magnetic_order": "ferrimagnetic"}, "notes_on_the_results": {"notes": ["The free electrons' plasma energy is 2.50 eV (2.6 across c and 2.4 along c). The mean ε₁ first rises through zero at 0.50 eV, but with an ε₂ of 43 that is too damped to count as a plasmon. The lowest zero that is sharp, or has little loss, is the plasmon at 22.07 eV.", "Up to 8 eV, the mean ε₂ of the transitions between bands has a local peak of 34 at 2.6 eV. It is already over 1 at 0.3 eV, the lowest energy that is looked at, so no onset is given. A clear window, in which it stays under 1 just above the plasmon, is looked for only where the plasmon lies under 5 eV.", "The absorption of a small sphere of it in water has no strong, clear peak between 0.5 and 5 eV, but rises to 60 μm² per μm³ by 5 eV. The sphere's plasmon needs ε₁ near −3.5 and a small ε₂."]}, "run_times": {"this_property": ["r²SCAN single point with independent-particle optics (8 atoms, 1,350 k-points, 60 empty bands, k·p interpolation between the k-points, spin-polarised): 11 min on 16 vCPUs (AMD EPYC)."]}}